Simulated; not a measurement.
{"material": "amorphous Ga₂O₃ on GaN", "family": "amorphous insulators on GaN and silicon carbide", "design": {"channel": "GaN", "host": "Ga", "guest": null, "share": 0.1, "nitrogen": 0}, "what": "one cell of amorphous Ga₂O₃", "formula": "Ga50O75", "method": "Quenched from the melt with the learned potential PET-MAD, which also gave the vibrations, and relaxed with its cell in r²SCAN (our DFT code). The gap with vibrations is from one snapshot, so its difference from the gap at rest is noisy. A gap is at Γ. It passes over one filled level for every 20 anions, and up to as many empty ones that are spread over fewer than ten atoms. The optical permittivity is from r²SCAN in VASP.", "check_against_measurements": {"summary": "Barriers for holes were compared with 18 photoemission values from three groups, mostly of simple oxides on GaN. A change of insulator within one group's values was 0.63 eV off, against 1.03 eV for predicting no change, but among the metal oxides alone it was hardly better than predicting no change. Barriers for electrons failed the same check (1.6 eV off, no better than no change), and oxynitrides, the interface's own dipole and the other properties are unchecked.", "properties": {"barrier for holes": {"bar": "missed, with an error in a change of 0.63 eV, where 0.5 was allowed and predicting no change gives 1.03", "least_change_taken_as_resolved": "0.65 eV"}}, "failed": {"barrier for electrons": "an error in a change of 1.63 eV, against a bar of 0.50 and 1.60 for predicting no change"}}, "caveats": ["The hybrid's gaps of these glasses can miss those of real films by about 2 eV either way. Silica's is 9.9 eV against a measured 8.9 (Afanas'ev and Stesmans, 2000), and MgO's barriers on GaN are 2.3 eV for holes and 0.1 for electrons, against a measured 1.2 and 2.8 (Supardan and colleagues, 2019)."], "caution": "Some of these results are doubtful; see the notes after them.", "quench_ps": 14.7, "partly_crystallised": false, "density_g_cm3": 5.196, "optical_permittivity_zz": 3.508, "gap_ev": {"r2scan": 2.577, "hse06": 3.723, "dielectric_dependent_pbe0": 4.808, "dielectric_dependent_pbe0_with_vibrations": 4.583}, "cations": {"Ga": {"anions_around": 4.5, "median_bond_angstrom": 1.891}}, "largest_force_left_ev_angstrom": 0.022, "structure_from_learned_potential": {"lattice_angstrom": [[11.461, 0.0, 0.0], [0.0, 11.461, 0.0], [0.0, 0.0, 11.461]], "sites_fractional": [["O", 0.5839, 0.9266, 0.0154], ["O", 0.3805, 0.9953, 0.6995], ["Ga", 0.658, 0.4168, 0.6512], ["O", 0.3812, 0.7126, 0.6354], ["Ga", 0.5702, 0.6129, 0.8252], ["O", 0.8263, 0.4568, 0.3809], ["O", 0.0319, 0.8226, 0.8803], ["Ga", 0.9322, 0.9272, 0.7881], ["Ga", 0.7433, 0.1357, 0.7603], ["O", 0.2197, 0.7612, 0.2853], ["O", 0.1705, 0.6026, 0.9087], ["O", 0.5568, 0.7948, 0.7819], ["Ga", 0.4177, 0.4662, 0.3769], ["Ga", 0.307, 0.6843, 0.9336], ["O", 0.718, 0.255, 0.2992], ["Ga", 0.4083, 0.8356, 0.7363], ["O", 0.347, 0.9232, 0.2084], ["Ga", 0.3164, 0.2984, 0.6216], ["O", 0.1599, 0.7147, 0.524], ["Ga", 0.2176, 0.4668, 0.8297], ["O", 0.3864, 0.6345, 0.3959], ["O", 0.6843, 0.9038, 0.5402], ["O", 0.9595, 0.6764, 0.2664], ["Ga", 0.08, 0.0664, 0.0295], ["O", 0.577, 0.4442, 0.8868], ["O", 0.9403, 0.6291, 0.5036], ["Ga", 0.2139, 0.8514, 0.1387], ["O", 0.4617, 0.218, 0.6292], ["O", 0.8715, 0.2336, 0.501], ["O", 0.0428, 0.8767, 0.1607], ["O", 0.0788, 0.3026, 0.3384], ["Ga", 0.1702, 0.4385, 0.2812], ["Ga", 0.3839, 0.5467, 0.6611], ["O", 0.3137, 0.3995, 0.9645], ["O", 0.8159, 0.4537, 0.6437], ["O", 0.8571, 0.0455, 0.6891], ["Ga", 0.1412, 0.1809, 0.4183], ["Ga", 0.4458, 0.3525, 0.8845], ["O", 0.4983, 0.7273, 0.1861], ["O", 0.6783, 0.2855, 0.7417], ["Ga", 0.5288, 0.228, 0.4848], ["O", 0.7374, 0.1634, 0.915], ["Ga", 0.5026, 0.9179, 0.1588], ["Ga", 0.6201, 0.6389, 0.2352], ["O", 0.1623, 0.0531, 0.3198], ["O", 0.6401, 0.1119, 0.4706], ["Ga", 0.2388, 0.0592, 0.6235], ["O", 0.931, 0.6475, 0.0131], ["Ga", 0.0169, 0.9806, 0.2917], ["O", 0.0788, 0.3907, 0.8407], ["Ga", 0.6038, 0.1211, 0.0137], ["O", 0.0074, 0.1122, 0.1637], ["Ga", 0.0894, 0.7122, 0.3662], ["Ga", 0.9334, 0.4256, 0.765], ["O", 0.6208, 0.033, 0.7367], ["O", 0.8204, 0.4394, 0.9017], ["O", 0.4953, 0.8248, 0.4635], ["O", 0.4369, 0.0665, 0.3755], ["O", 0.954, 0.596, 0.7581], ["O", 0.5663, 0.503, 0.3098], ["O", 0.796, 0.8397, 0.1067], ["Ga", 0.8524, 0.6146, 0.366], ["Ga", 0.879, 0.6841, 0.6414], ["O", 0.7089, 0.6896, 0.3698], ["O", 0.1511, 0.9405, 0.6936], ["O", 0.274, 0.1856, 0.5067], ["Ga", 0.0264, 0.6634, 0.8831], ["Ga", 0.1141, 0.5517, 0.5543], ["O", 0.1178, 0.3943, 0.1359], ["O", 0.9526, 0.8293, 0.6543], ["O", 0.4976, 0.0913, 0.1343], ["Ga", 0.0909, 0.2255, 0.8267], ["Ga", 0.8979, 0.3981, 0.5128], ["O", 0.4705, 0.2982, 0.3517], ["Ga", 0.9519, 0.1555, 0.6189], ["Ga", 0.4825, 0.1105, 0.7485], ["Ga", 0.6979, 0.8261, 0.9647], ["O", 0.199, 0.9593, 0.0136], ["O", 0.7458, 0.577, 0.1603], ["O", 0.2682, 0.9132, 0.4959], ["O", 0.4827, 0.1905, 0.8892], ["Ga", 0.3486, 0.6621, 0.2355], ["O", 0.121, 0.5449, 0.387], ["O", 0.2159, 0.1953, 0.7232], ["Ga", 0.1653, 0.9139, 0.857], ["Ga", 0.7567, 0.9637, 0.2064], ["O", 0.5552, 0.5398, 0.6744], ["Ga", 0.7583, 0.2467, 0.1425], ["Ga", 0.6971, 0.3305, 0.9064], ["O", 0.287, 0.7149, 0.0859], ["O", 0.0704, 0.0917, 0.5374], ["O", 0.3558, 0.3935, 0.7516], ["Ga", 0.4291, 0.1814, 0.2459], ["O", 0.6827, 0.6646, 0.934], ["O", 0.63, 0.3575, 0.5052], ["O", 0.3006, 0.8244, 0.8546], ["O", 0.2168, 0.5426, 0.6799], ["O", 0.7392, 0.09, 0.118], ["O", 0.7214, 0.7093, 0.6396], ["O", 0.1433, 0.2076, 0.9808], ["O", 0.0289, 0.8646, 0.4093], ["Ga", 0.569, 0.9687, 0.4306], ["Ga", 0.0868, 0.8611, 0.5628], ["Ga", 0.6772, 0.8776, 0.7035], ["O", 0.8829, 0.336, 0.1291], ["Ga", 0.7803, 0.1464, 0.4018], ["O", 0.8557, 0.0217, 0.3265], ["O", 0.9445, 0.2507, 0.7483], ["O", 0.0339, 0.0452, 0.8689], ["O", 0.7822, 0.8768, 0.8342], ["O", 0.2892, 0.233, 0.1968], ["O", 0.6309, 0.2916, 0.0562], ["O", 0.6193, 0.9248, 0.2781], ["Ga", 0.0145, 0.2756, 0.1832], ["Ga", 0.6758, 0.3986, 0.3556], ["O", 0.3205, 0.4897, 0.2436], ["O", 0.0373, 0.4119, 0.5856], ["Ga", 0.3022, 0.9785, 0.3539], ["Ga", 0.7912, 0.5592, 0.0087], ["Ga", 0.2393, 0.3073, 0.0683], ["Ga", 0.6413, 0.7525, 0.5017], ["Ga", 0.3377, 0.7579, 0.4886], ["Ga", 0.9336, 0.7575, 0.1306], ["O", 0.4098, 0.604, 0.8465], ["O", 0.3638, 0.4333, 0.5288]]}, "structure_after_r2scan": {"lattice_angstrom": [[11.534, 0.317, -0.009], [0.317, 11.209, -0.036], [-0.009, -0.036, 11.594]], "sites_fractional": [["O", 0.5827, 0.9306, 0.0175], ["O", 0.3786, 0.9915, 0.6983], ["Ga", 0.67, 0.4205, 0.6493], ["O", 0.3794, 0.7121, 0.6351], ["Ga", 0.5694, 0.6108, 0.8312], ["O", 0.8349, 0.4555, 0.3838], ["O", 0.0272, 0.8242, 0.8797], ["Ga", 0.9253, 0.9225, 0.7866], ["Ga", 0.7319, 0.1293, 0.7607], ["O", 0.2237, 0.7691, 0.2832], ["O", 0.1697, 0.6047, 0.9067], ["O", 0.5552, 0.7895, 0.7845], ["Ga", 0.4216, 0.4713, 0.3778], ["Ga", 0.3033, 0.6821, 0.9339], ["O", 0.7255, 0.2583, 0.2989], ["Ga", 0.4048, 0.8311, 0.7405], ["O", 0.3423, 0.9315, 0.2021], ["Ga", 0.3129, 0.2983, 0.6179], ["O", 0.1658, 0.7125, 0.5182], ["Ga", 0.2134, 0.4659, 0.8238], ["O", 0.3902, 0.6392, 0.3932], ["O", 0.6809, 0.9036, 0.5437], ["O", 0.967, 0.6752, 0.2699], ["Ga", 0.0718, 0.0728, 0.0272], ["O", 0.5715, 0.4446, 0.8924], ["O", 0.9489, 0.6163, 0.5063], ["Ga", 0.2129, 0.8539, 0.1374], ["O", 0.4604, 0.2138, 0.6259], ["O", 0.872, 0.2306, 0.5017], ["O", 0.0397, 0.8745, 0.1623], ["O", 0.0694, 0.3079, 0.3343], ["Ga", 0.1876, 0.4243, 0.2734], ["Ga", 0.3841, 0.5451, 0.6654], ["O", 0.3085, 0.3991, 0.9626], ["O", 0.8273, 0.4506, 0.6421], ["O", 0.8546, 0.0452, 0.691], ["Ga", 0.1284, 0.1883, 0.4259], ["Ga", 0.4439, 0.3547, 0.8857], ["O", 0.4991, 0.7332, 0.1876], ["O", 0.6826, 0.2882, 0.7412], ["Ga", 0.5339, 0.2392, 0.4903], ["O", 0.7316, 0.1564, 0.9138], ["Ga", 0.4999, 0.9218, 0.1598], ["Ga", 0.6241, 0.6433, 0.2395], ["O", 0.1535, 0.0589, 0.3212], ["O", 0.6397, 0.1136, 0.4629], ["Ga", 0.2363, 0.0528, 0.6179], ["O", 0.9323, 0.6421, 0.0159], ["Ga", 0.0161, 0.9806, 0.2914], ["O", 0.0788, 0.3911, 0.8407], ["Ga", 0.5996, 0.1213, 0.0168], ["O", 0.0007, 0.1222, 0.1596], ["Ga", 0.1007, 0.7111, 0.3624], ["Ga", 0.9264, 0.4229, 0.7774], ["O", 0.6152, 0.0284, 0.7365], ["O", 0.8158, 0.4347, 0.9032], ["O", 0.4977, 0.8243, 0.464], ["O", 0.4313, 0.066, 0.3716], ["O", 0.947, 0.593, 0.7664], ["O", 0.5713, 0.5068, 0.3111], ["O", 0.7962, 0.8375, 0.1064], ["Ga", 0.8627, 0.6141, 0.3665], ["Ga", 0.8828, 0.676, 0.6409], ["O", 0.7154, 0.6897, 0.3718], ["O", 0.1512, 0.9327, 0.6902], ["O", 0.266, 0.1892, 0.5044], ["Ga", 0.0216, 0.6623, 0.8856], ["Ga", 0.1246, 0.5426, 0.5434], ["O", 0.111, 0.4015, 0.1338], ["O", 0.952, 0.8225, 0.6538], ["O", 0.4906, 0.1, 0.1362], ["Ga", 0.0973, 0.2218, 0.8234], ["Ga", 0.9144, 0.3959, 0.5117], ["O", 0.4702, 0.3023, 0.3569], ["Ga", 0.9478, 0.1531, 0.6238], ["Ga", 0.4736, 0.1076, 0.7487], ["Ga", 0.6993, 0.8247, 0.9666], ["O", 0.1879, 0.9558, 0.0132], ["O", 0.7524, 0.5799, 0.1659], ["O", 0.2701, 0.9194, 0.4926], ["O", 0.4816, 0.1886, 0.8885], ["Ga", 0.3535, 0.6637, 0.233], ["O", 0.1393, 0.5397, 0.3799], ["O", 0.2218, 0.191, 0.7221], ["Ga", 0.1579, 0.915, 0.8545], ["Ga", 0.7537, 0.9625, 0.208], ["O", 0.5586, 0.5392, 0.6801], ["Ga", 0.7563, 0.2484, 0.1422], ["Ga", 0.6944, 0.3278, 0.9084], ["O", 0.2889, 0.712, 0.085], ["O", 0.0707, 0.091, 0.5428], ["O", 0.3553, 0.391, 0.7508], ["Ga", 0.4237, 0.1882, 0.2528], ["O", 0.6826, 0.6609, 0.9397], ["O", 0.6353, 0.3635, 0.5056], ["O", 0.298, 0.8261, 0.8571], ["O", 0.2125, 0.5442, 0.6781], ["O", 0.7354, 0.0899, 0.1185], ["O", 0.7246, 0.7026, 0.6382], ["O", 0.1493, 0.2042, 0.9778], ["O", 0.0295, 0.8652, 0.4105], ["Ga", 0.5663, 0.9701, 0.4293], ["Ga", 0.0824, 0.8565, 0.5635], ["Ga", 0.6726, 0.8683, 0.7049], ["O", 0.8719, 0.3457, 0.1225], ["Ga", 0.7813, 0.1456, 0.4031], ["O", 0.8549, 0.0185, 0.323], ["O", 0.9503, 0.252, 0.749], ["O", 0.034, 0.0496, 0.8656], ["O", 0.7794, 0.8707, 0.8339], ["O", 0.2841, 0.2599, 0.2071], ["O", 0.6275, 0.2938, 0.0564], ["O", 0.6182, 0.9254, 0.2774], ["Ga", 0.0058, 0.2895, 0.184], ["Ga", 0.6867, 0.4051, 0.3599], ["O", 0.3301, 0.4938, 0.24], ["O", 0.061, 0.3937, 0.5652], ["Ga", 0.298, 0.9825, 0.3497], ["Ga", 0.7958, 0.5535, 0.0171], ["Ga", 0.2322, 0.3096, 0.0631], ["Ga", 0.6441, 0.7508, 0.5024], ["Ga", 0.3422, 0.7619, 0.4899], ["Ga", 0.9361, 0.7537, 0.1337], ["O", 0.4082, 0.6046, 0.8425], ["O", 0.368, 0.4363, 0.5306]]}, "notes_on_the_results": {"known_limit": "Against 12 measured cases on GaN and SiC, ten of this method's conduction edges were within about 0.8 eV, as often high as low. MgO's was about 3 eV too low, and that of an oxide of Al and Ti 1.5 eV too high. So a change in the barrier for electrons between insulators was no better than predicting none. "}, "run_times": ["r²SCAN and HSE06 on the channel's crystal in our DFT code (4 atoms): 11 s on 16 vCPUs (Intel Xeon).", "melt, quench and vibrations of the glass with PET-MAD, 6 runs (125 atoms): 2,142 to 2,286 s each on 4 vCPUs (AMD EPYC).", "r²SCAN relaxation of the glass in our DFT code, 6 runs (125 atoms): 135 to 645 s each on 16 vCPUs (AMD EPYC, Intel Xeon).", "levels of the glass in our DFT code, once with HSE06 and twice with dielectric-dependent PBE0, 6 runs (125 atoms): 434 to 827 s each on 16 vCPUs (AMD EPYC).", "melt and quench of the insulator on the channel with PET-MAD, 10 runs (307 atoms): 1,399 to 2,267 s each on 16 vCPUs (AMD EPYC).", "r²SCAN relaxation of the stack in our DFT code, 10 runs (397 atoms): 241 to 685 s each on 16 vCPUs (AMD EPYC, Intel Xeon)."]}